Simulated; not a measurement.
{"formula": "MnMoO4", "space_group": "P2/c", "property": "relaxed structure and ground state", "method": {"name": "B3LYP", "program": "dft", "in_general": "The crystal is relaxed with density functional theory in a plane-wave PAW code, using B3LYP, a hybrid functional that was fitted to molecules, with a fifth of exact exchange, with spin. DFT starts from a learned potential's guess (PET-MAD or PET-OMat) where that lies near the starting structure, and from the starting structure too where the guess goes far. A few collinear magnetic orders are tried wherever a moment survives, and the relaxation keeps the starting symmetry unless such an order lowers it. All this is at 0 K, for perfectly ordered crystals, without zero-point energy, spin–orbit coupling, a Hubbard U or long-range dispersion forces. Here r²SCAN relaxes each crystal first and searches its magnetic orders. B3LYP then relaxes it again on a coarser k-mesh, and its energy is corrected to the usual mesh by the change that r²SCAN shows between the two. In HSE06, where we tested it, that leaves an error of about 2 meV per atom in an insulator, and up to 20 in a metal. Where both functionals give a crystal no moments and a gap of over 0.15 eV, and r²SCAN shows that the coarser mesh displaces its structure, that is corrected in the same way.", "caveats": ["This is the dense wolframite form. The usual form is in C2/m, and is calculated apart."]}, "structure": {"cell": {"a": 4.832, "b": 5.871, "c": 4.977, "beta": 90.54}, "sites": [["Mn", "2e", 0, 0.1915, 0.25], ["Mo", "2f", 0.5, 0.6861, 0.25], ["O", "4g", 0.2512, 0.1296, 0.6013], ["O", "4g", 0.2888, 0.3957, 0.0523]], "relaxed_in": "B3LYP", "starting_structure": "a calculated one from the Materials Project", "before_relaxation": {"space_group": "P2/c", "cell": {"a": 4.749, "b": 5.729, "c": 4.951, "beta": 90.59}, "sites": [["Mn", "2e", 0, 0.182, 0.25], ["Mo", "2f", 0.5, 0.6852, 0.25], ["O", "4g", 0.2451, 0.1232, 0.6006], ["O", "4g", 0.2846, 0.3942, 0.0577]]}}, "values": {"volume_Å3_per_atom": 11.77, "density_g_per_cm3": 5.05, "formation_energy_eV_per_atom": -2.173, "band_gap_eV": 3.0, "least_direct_gap_eV": 3.13, "magnetic_order": "antiferromagnetic", "net_spin_moment_μB_per_formula_unit": 0.0, "largest_atomic_spin_moment_μB": 4.13}, "notes_on_the_results": {"notes": ["Relaxed MnMoO₄: space group P2/c, 12 atoms in the primitive cell, 11.77 Å³ per atom, 5.05 g/cm³", "Neighbours: Mn has 6 O (2 at 2.09, 2 at 2.15 and 2 at 2.36 Å) [MnO₆ octahedron, uneven bonds, angles 74 to 110°]. Mo has 6 O (2 at 1.77, 2 at 1.89 and 2 at 2.21 Å) [MoO₆ octahedron, uneven bonds, angles 73 to 105°]. O1 has 1 Mo at 1.77 Å and 2 Mn at 2.15 and 2.36 Å. O2 has 2 Mo at 1.89 and 2.21 Å and 1 Mn at 2.09 Å. The shortest Mo–Mo distance is 3.31 Å, Mn–Mn 3.35 Å and Mn–Mo 3.53 Å.", "Formation energy: −2.173 eV per atom, from antiferromagnetic δ-Mn (space group Im-3m, not its usual form), bcc Mo (space group Im-3m) and O₂ molecules.", "Magnetism: antiferromagnetic, with no net moment. Spins are parallel out to 4.40 Å, and opposed in all of the Mn–Mn pairs at 4.83 Å and in none at 4.98 Å. The spins form alternating (100) layers, 4.8 Å apart. The moments within atomic spheres, whose radii are about 0.4 of each atom's shortest bond and so grow with it, are Mn ±4.13 μB. r²SCAN searched the magnetic orders from 12 collinear starts, and its best with opposed spins was then relaxed in B3LYP, as were parallel spins. In B3LYP it lies 16.4 meV per Mn below them. In r²SCAN itself, the best order with opposed spins lies 35 meV per Mn below parallel spins.", "r²SCAN had relaxed the crystal to 11.17 Å³ per atom.", "Band gap (B3LYP): 3.00 eV, indirect. The least direct gap is 3.13 eV. That is in the zone of the magnetic cell, which is twice as large as the crystal's primitive cell and folds its bands. On this structure r²SCAN's gap is 1.59 eV, and its least direct gap is 1.69 eV."]}, "run_times": {"this_calculation": ["r²SCAN single point, 21 runs (spin-polarised): from 6 s (12 atoms, 96 k-points, light settings) to 73 s (24 atoms, 144 k-points) on 4 vCPUs, summing to 7.8 min.", "r²SCAN single point, 2 runs (spin-polarised): 9 s (12 atoms, 256 k-points) and 16 s (24 atoms, 128 k-points) on 16 vCPUs (AMD EPYC).", "r²SCAN relaxation, 2 runs (spin-polarised): 39 s (24 atoms, 36 k-points, 6 steps) and 46 s (12 atoms, 72 k-points, 7 steps) on 4 vCPUs.", "r²SCAN relaxation (12 atoms, 150 k-points, spin-polarised, 2 steps): 3 s on one H100 GPU.", "B3LYP single point, 2 runs (spin-polarised): 43 s (12 atoms, 48 k-points) and 51 s (24 atoms, 24 k-points) on 16 vCPUs.", "PBEsol+U single point, 2 runs (spin-polarised): 5 s (12 atoms, 3×3×3 k-mesh) and 9 s (24 atoms, 12 k-points) on 4 vCPUs (Intel Xeon 6975P-C).", "B3LYP single point, 2 runs (spin-polarised): 57 s (12 atoms, 48 k-points) and 2.4 min (24 atoms, 24 k-points) on 16 vCPUs (AMD EPYC).", "B3LYP relaxation, 2 runs (spin-polarised, 8 steps): 88 s (12 atoms, 48 k-points) and 13 min (24 atoms, 24 k-points) on 16 vCPUs.", "r²SCAN single point with band energies, 3 runs (24 atoms, 128 k-points, spin-polarised): from 18 s (bands at 35 k-points) to 23 s (bands at 94 k-points) on 16 vCPUs (AMD EPYC), summing to 62 s.", "B3LYP single point with band energies (24 atoms, 30 k-points, bands at 4 k-points, spin-polarised): 67 s on 16 vCPUs (AMD EPYC).", "Together these used 6.5 vCPU-hours and 3 s of an H100."]}}